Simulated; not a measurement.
{"formula": "HoIr", "space_group": "Pm-3m", "property": "relaxed structure and ground state", "method": {"name": "optB88-vdW", "program": "VASP 6.6.1", "in_general": "The crystal is relaxed with density functional theory in VASP, a plane-wave PAW code, using optB88-vdW, a nonlocal van der Waals functional, with spin. DFT starts from a learned potential's guess (PET-MAD or PET-OMat) where that lies near the starting structure, and from the starting structure too where the guess goes far. A few collinear magnetic orders are tried wherever a moment survives, and the relaxation keeps the starting symmetry unless such an order lowers it. All this is at 0 K, for perfectly ordered crystals, without zero-point energy, spin–orbit coupling or a Hubbard U. VASP gives the energies, forces and stresses, and our own optimiser moves the atoms and the cell, with the stress corrected for the finite cutoff.", "caveats": ["Holding 4f in the core can leave false steps in formation energy against La and Lu, which keep it in the valence. We haven't measured them in optB88-vdW. A frozen 4f shell overstates the lanthanides' contraction. In our r²SCAN tests against measured cells, insulators' volumes were typically 2% too large with Pr or Nd and 1 to 2% too small with Dy to Tm, against 0.5% too large with Y, La or Lu.", "Our PAW files hold the 4f electrons of Ho in the core, as those of a trivalent ion, so its 4f moments and levels are left out unless a method treats that shell by name."]}, "notes": ["Ho is calculated as trivalent, with its 4f electrons held in the core, so their moment and levels are left out.", "Holding 4f in the core can leave false steps in formation energy against La and Lu, which keep it in the valence. We haven't measured them in optB88-vdW. A frozen 4f shell overstates the lanthanides' contraction. In our r²SCAN tests against measured cells, insulators' volumes were typically 2% too large with Pr or Nd and 1 to 2% too small with Dy to Tm, against 0.5% too large with Y, La or Lu."], "structure": {"cell": {"a": 3.403}, "sites": [["Ho", "1a", 0, 0, 0], ["Ir", "1b", 0.5, 0.5, 0.5]], "relaxed_in": "optB88-vdW", "starting_structure": "a measured one from the Crystallography Open Database", "before_relaxation": {"space_group": "Pm-3m", "cell": {"a": 3.383}, "sites": [["Ho", "1a", 0, 0, 0], ["Ir", "1b", 0.5, 0.5, 0.5]]}}, "values": {"volume_Å3_per_atom": 19.71, "density_g_per_cm3": 15.05, "formation_energy_eV_per_atom": -0.972, "band_gap_eV": 0.0, "magnetic_order_without_4f_moments": "none"}, "measured": ["Measured at an unlisted temperature: a = 3.383 Å (Acta Crystallographica 18, 837, 1965; COD 2310186). The relaxed volume is 1.8% larger."], "notes_on_the_results": {"notes": ["Relaxed HoIr: space group Pm-3m, 2 atoms in the primitive cell, 19.71 Å³ per atom, 15.05 g/cm³", "Neighbours: Ho has 8 Ir at 2.95 Å and 6 Ho at 3.40 Å. Ir has 8 Ho at 2.95 Å and 6 Ir at 3.40 Å.", "Formation energy: −0.972 eV per atom, from hcp Ho (space group P6_3/mmc) and fcc Ir (space group Fm-3m).", "Magnetism: no moments. No lower state came from starting with parallel or opposed spins. The first, coarse run had moments, which died in the relaxation. Ho's 4f moment is left out, since its 4f electrons are held in the core.", "Band gap (optB88-vdW): none, so it is a metal. The density of states at the Fermi level, averaged over about 0.1 eV, is 0.44 per eV per atom."]}, "run_times": {"this_calculation": ["VASP, optB88-vdW single point, 8 runs (light settings): from 10 s (2 atoms, 1,024 k-points) to 58 s (4 atoms, 512 k-points, spin-polarised) on 16 vCPUs, summing to 3.5 min.", "The learned potential PET-OMat, finite-difference Hessian to precondition DFT's relaxation, 3 runs (2 atoms): 7 to 10 s each on 4 vCPUs (AMD EPYC), summing to 26 s.", "VASP, optB88-vdW relaxation, 3 runs (2 atoms, 3 steps): from 46 s (2,916 k-points) to 55 s (1,372 k-points, spin-polarised) on 16 vCPUs, summing to 2.5 min.", "VASP, optB88-vdW single point with band energies (2 atoms, 1,024 k-points, bands at 118 k-points): 22 s on 16 vCPUs (AMD EPYC).", "Together these used 1.7 vCPU-hours."]}}